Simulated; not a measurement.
{"formula": "CaCrO4", "space_group": "Cmcm", "property": "band gap", "method": {"name": "HSE06, without phonons or spin–orbit coupling, but for the values that name the coupling", "program": "dft", "known_error": "We have no test on chromates, and in our tests on 35 oxides of other early transition metals with wide gaps, HSE06 lay 1.0 eV above the measured edge of absorption on average."}, "notes": ["The chromate ion also absorbs light below this gap, by an excitation within the ion, so the gap is no edge of absorption.", "Coordinates of k are in the reciprocal axes of the conventional cell."], "structure": {"cell": {"a": 7.213, "b": 6.289, "c": 7.215}, "sites": [["Ca", "4c", 0, 0.128, 0.25], ["Cr", "4c", 0, 0.6358, 0.25], ["O", "8f", 0, 0.2074, 0.5682], ["O", "8g", 0.1821, 0.4807, 0.25]], "relaxed_in": "r²SCAN", "starting_structure": "a calculated one from the Open Quantum Materials Database"}, "values": {"band_gap_eV": 3.68, "gap_type": "direct", "valence_top_at": "zone-boundary point k = (1, 0, 0)", "conduction_bottom_at": "zone-boundary point k = (1, 0, 0)", "least_direct_gap_eV": 3.68, "band_gap_with_spin_orbit_eV": 3.68}, "ground_state": {"method": "r²SCAN", "program": "dft", "energy_above_hull_meV_per_atom": 22, "band_gap_eV": 2.58, "magnetic_order": "none"}, "notes_on_the_results": {"notes": ["Spin–orbit coupling doesn't change the gap in r²SCAN on this structure, and so is taken not to change HSE06's.", "The remaining notes are on the crystal's structure and ground state.", "The crystal lies 22 meV per atom above another structure of this formula, a measured one (COD 1010939) in space group I4_1/amd."]}, "run_times": {"this_property": ["HSE06 single point (12 atoms, 64 k-points): 18 s on 16 vCPUs (AMD EPYC).", "r²SCAN+SOC single point with band energies (12 atoms, 72 k-points, with a search for the band edges over many further k-points): 9 s on 16 vCPUs (AMD EPYC).", "Together these used 7.2 vCPU-minutes.", "Of these, the runs added for a study of the band edges with spin–orbit coupling (methods run: r²SCAN+SOC) used 2.4 vCPU-minutes.", "A calculation may also rest on runs that weren't added for it."]}}